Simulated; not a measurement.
{"formula": "LaNiSn", "space_group": "P-62m", "property": "plasma frequency and Fermi velocity", "method": {"name": "r²SCAN", "program": "The DFT code and BoltzTraP2 26.3.1", "known_error": "In our tests on 28 metals, its plasma frequencies missed the measured ones by 13% in the median and were mostly too high, most of all in the magnets Fe and FeSn, at 1.7 and 2.6 times the measured."}, "notes": ["BoltzTraP2 interpolated the bands from 612 irreducible k-points. The sums over the Fermi surface are at 300 K, without spin–orbit coupling. The plasma frequency is Drude's, unscreened. All electrons are taken to have one mean free path λ, which isn't calculated. Correlations that make electrons heavier are left out."], "caution": "The crystal's structure or ground state is in some doubt; see the notes after the results.", "values": {"plasma_frequency_eV": 1.98, "rms_fermi_velocity_1e5_m_per_s": 3.73, "resistivity_times_mean_free_path_1e-16_ohm_m2": 47.4, "lowest_plasma_frequency_eV": 1.52, "highest_plasma_frequency_eV": 2.67, "resistivity_times_mean_free_path_along_best_axis_1e-16_ohm_m2": 25.0, "resistivity_times_mean_free_path_along_worst_axis_1e-16_ohm_m2": 85.7}, "structure": {"cell": {"a": 7.484, "c": 4.108}, "sites": [["La", "3f", 0.4168, 0, 0], ["Ni", "1a", 0, 0, 0], ["Ni", "2d", "1/3", "2/3", 0.5], ["Sn", "3g", 0.7559, 0, 0.5]], "relaxed_in": "r²SCAN", "starting_structure": "a calculated one from the Open Quantum Materials Database"}, "ground_state": {"method": "r²SCAN", "program": "dft", "energy_above_hull_meV_per_atom": 14, "magnetic_order": "none"}, "notes_on_the_results": {"notes": ["The plasma frequency is 1.52 eV in the ab plane and 2.67 along c, with a root mean square of 1.98. On their own k-mesh, these sums have 0.24 states per eV and atom at the Fermi level.", "The resistivity times λ is 85.7 × 10⁻¹⁶ Ω m² in the ab plane and 25.0 along c, with a harmonic mean of 47.4.", "The remaining notes are on the crystal's structure and ground state.", "Another structure of this formula, one from the Materials Project in space group Pnma, lies 12 meV per atom below the crystal."]}, "run_times": {"this_property": ["r²SCAN single point with band energies (9 atoms, 270 k-points, bands at 48 k-points): 30 s on 4 vCPUs (AMD EPYC).", "r²SCAN single point with band energies, 6 runs (9 atoms, 270 k-points): from 18 s (bands at 108 k-points) to 36 s (bands at 320 k-points) on 16 vCPUs (AMD EPYC), summing to 3.0 min.", "BoltzTraP2, band interpolation and Boltzmann transport, 4 runs (9 atoms, 6 bands): from 3 s (48 irreducible k-points) to 5 s (612 irreducible k-points) on 4 vCPUs (AMD EPYC), summing to 14 s.", "Together these used 50 vCPU-minutes."]}}